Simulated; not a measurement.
{"formula": "Am2OCl8", "space_group": "Immm", "property": "band gap", "method": {"name": "HSE06, without phonons or spin–orbit coupling", "program": "our DFT code", "known_error": "We have no test on such magnets, and in our tests on four magnetic dioxides of actinides HSE06 missed the measured gap by 0.3 eV on average."}, "notes": ["Whether the gap is direct is judged in the zone of the magnetic cell, which is twice as large as the crystal's primitive cell and folds its bands.", "With americium this gap may depend on the code: in our one test, of its diiodide, VASP's was 0.4 eV narrower than our DFT code's.", "HSE06 with spin–orbit coupling isn't set up here for magnets.", "Spin–orbit coupling, which is left out, splits a partly filled f shell, and may change this gap markedly.", "The remaining notes are on the crystal's structure and ground state.", "Nearly all the compounds of Am from which the hull is built are copies of like elements' compounds, so a missing competing phase is likelier than usual.", "A partly filled 5f shell has several states in r²SCAN, and a calculation can end in one that is up to 0.1 eV per atom above the lowest, with another gap and another ranking of the magnetic orders. In our tests against measurement, r²SCAN bound trivalent americium too weakly, by about 0.8 eV for each Am atom, and tetravalent by 0.4. So it can make americium divalent where it really isn't.", "r²SCAN+rVV10 can give a metal moments that are too large, or that the real one lacks, and can choose the wrong order."], "caution": "The crystal's structure or ground state is in some doubt; see the notes after the results.", "structure": {"cell": {"a": 5.347, "b": 8.758, "c": 14.182}, "sites": [["Am", "4i", 0, 0, 0.1424], ["O", "2a", 0, 0, 0], ["Cl", "4i", 0, 0, 0.32], ["Cl", "4j", 0.5, 0, 0.1372], ["Cl", "8l", 0, 0.2844, 0.1403]], "relaxed_in": "r²SCAN+rVV10", "starting_structure": "a guess, made by putting other elements into another crystal's structure, with its cell estimated from like compounds, by learned potentials and a fit to DFT's volumes"}, "values": {"band_gap_eV": 0.86, "gap_type": "indirect", "least_direct_gap_eV": 0.97, "band_gap_with_spin_orbit_eV": null}, "ground_state": {"method": "r²SCAN+rVV10", "program": "our DFT code", "energy_above_hull_meV_per_atom": 251, "band_gap_eV": 0.0, "band_gap_with_spin_orbit_eV": 0.0, "magnetic_order": "antiferromagnetic", "kind_of_order_is_decided_in_this_method": false}, "notes_on_the_results": {"notes": ["The structure was relaxed as a metal's, since r²SCAN+rVV10 leaves it no gap.", "The remaining notes are on the crystal's structure and ground state.", "The crystal's relaxation moved far from the starting structure.", "The ground state's moments on americium are the spins alone, without the orbital moments that spin–orbit coupling brings. The real moments on americium, and their order, may be quite different, or they may vanish.", "The magnetic order is undecided, since the lowest states are too close to rank with confidence.", "r²SCAN puts the filled 5f levels of americium too high and the empty ones too low, which can close a gap. Such salts are usually insulators, so the real crystal may well have a gap."]}, "run_times": {"this_property": ["Our DFT code, HSE06 single point with band energies, 4 runs (22 atoms, 20 k-points, spin-polarised): from 18 min to 28 min (both of those: bands at 8 k-points) on 32 vCPUs (Intel Xeon), summing to 92 min.", "Our DFT code, PBEsol+U single point, 2 runs (22 atoms, 6 k-points, spin-polarised): 35 to 50 s each on 4 vCPUs (Intel Xeon).", "Our DFT code, PBEsol+U search for the lowest filling of the orbitals (22 atoms, 6 k-points, spin-polarised, light settings): 29 s on 4 vCPUs (Intel Xeon).", "Our DFT code, HSE06 single point (22 atoms, 20 k-points, spin-polarised): 6.1 min on 32 vCPUs (Intel Xeon).", "Together these used 52 vCPU-hours."]}}